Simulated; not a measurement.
{"formula": "AgMgNiF6", "space_group": "C2/c", "property": "infrared spectrum", "method": {"name": "r²SCAN+U (U = 2.4 eV on Ni), from the harmonic vibrations at Γ and the Born charges, with those charges from Berry phases, and with the electronic permittivity in PBEsol+U (U = 5 eV on Ag and 6.2 eV on Ni)", "program": "dft", "known_error": "In our tests of r²SCAN on 200 measured infrared and Raman lines of 41 crystals, half of the frequencies were within 1.6% and nine in ten within 7%, soft ones worst, but no intensity was compared with a measurement; none of those tests was on a magnet."}, "notes": ["By symmetry, the optical modes are 11Ag + 13Bg, seen in Raman spectra alone; and 13Au + 14Bu, seen in infrared spectra alone.", "Only a few kinds of bond are examined in naming a mode's motion, so it may also stretch others.", "The lines are at their harmonic, transverse frequencies. Stability away from Γ wasn't calculated. Intensities are areas, averaged over directions and for a mole of the formula as it's written. A relative one has the largest as 100, and is null where symmetry forbids the line. Brackets give the direction of the field that is absorbed. Only the main shares of the kinetic energy are given.", "The remaining notes are on the crystal's structure and ground state.", "r²SCAN+U can choose the wrong magnetic order, or give one to a crystal that really has none."], "caution": "The crystal's structure or ground state is in some doubt; see the notes after the results.", "values": {"infrared_active_lines": 27, "strongest_line_cm-1": 414, "its_intensity_km_per_mol": 503, "total_intensity_km_per_mol": 2288, "highest_polar_longitudinal_frequency_cm-1": 546, "lines": [{"frequency_cm-1": 76, "symmetry": "Bg", "relative_intensity": null, "raman_active": true, "kinetic_energy": "F 60%, Ni 27%"}, {"frequency_cm-1": 88, "symmetry": "Ag", "relative_intensity": null, "raman_active": true, "kinetic_energy": "F 56%, Ni 34%"}, {"frequency_cm-1": 100, "symmetry": "Bu (⊥ b)", "relative_intensity": 1, "raman_active": false, "kinetic_energy": "Ag 82%, F 17%"}, {"frequency_cm-1": 110, "symmetry": "Au (∥ b)", "relative_intensity": 0, "raman_active": false, "kinetic_energy": "Ag 80%, F 19%"}, {"frequency_cm-1": 116, "symmetry": "Bg", "relative_intensity": null, "raman_active": true, "kinetic_energy": "F 59%, Ni 37%"}, {"frequency_cm-1": 126, "symmetry": "Bu (⊥ b)", "relative_intensity": 6, "raman_active": false, "kinetic_energy": "F 63%, Ag 34%"}, {"frequency_cm-1": 132, "symmetry": "Au (∥ b)", "relative_intensity": 5, "raman_active": false, "kinetic_energy": "Ag 53%, F 41%"}, {"frequency_cm-1": 141, "symmetry": "Bu (⊥ b)", "relative_intensity": 2, "raman_active": false, "kinetic_energy": "F 70%, Ag 23%"}, {"frequency_cm-1": 155, "symmetry": "Au (∥ b)", "relative_intensity": 1, "raman_active": false, "kinetic_energy": "Ag 65%, F 34%"}, {"frequency_cm-1": 157, "symmetry": "Ag", "relative_intensity": null, "raman_active": true, "kinetic_energy": "F 98%"}, {"frequency_cm-1": 163, "symmetry": "Bg", "relative_intensity": null, "raman_active": true, "kinetic_energy": "F 91%"}, {"frequency_cm-1": 167, "symmetry": "Bg", "relative_intensity": null, "raman_active": true, "kinetic_energy": "F 45%, Mg 30%, Ni 25%"}, {"frequency_cm-1": 176, "symmetry": "Bu (⊥ b)", "relative_intensity": 2, "raman_active": false, "kinetic_energy": "Ni 34%, F 33%, Mg 22%"}, {"frequency_cm-1": 179, "symmetry": "Au (∥ b)", "relative_intensity": 3, "raman_active": false, "kinetic_energy": "F 47%, Ag 40%"}, {"frequency_cm-1": 198, "symmetry": "Bu (⊥ b)", "relative_intensity": 1, "raman_active": false, "kinetic_energy": "Ag 38%, F 37%"}, {"frequency_cm-1": 220, "symmetry": "Au (∥ b)", "relative_intensity": 8, "raman_active": false, "kinetic_energy": "F 86%"}, {"frequency_cm-1": 221, "symmetry": "Bu (⊥ b)", "relative_intensity": 9, "raman_active": false, "kinetic_energy": "F 84%"}, {"frequency_cm-1": 224, "symmetry": "Bg", "relative_intensity": null, "raman_active": true, "kinetic_energy": "F 92%"}, {"frequency_cm-1": 229, "symmetry": "Ag", "relative_intensity": null, "raman_active": true, "kinetic_energy": "F 87%"}, {"frequency_cm-1": 230, "symmetry": "Au (∥ b)", "relative_intensity": 0, "raman_active": false, "kinetic_energy": "F 90%"}, {"frequency_cm-1": 240, "symmetry": "Bg", "relative_intensity": null, "raman_active": true, "kinetic_energy": "F 71%, Ni 21%"}, {"frequency_cm-1": 246, "symmetry": "Ag", "relative_intensity": null, "raman_active": true, "kinetic_energy": "F 95%"}, {"frequency_cm-1": 255, "symmetry": "Bu (⊥ b)", "relative_intensity": 4, "raman_active": false, "kinetic_energy": "F 49%, Ag 18%, Ni 17%"}, {"frequency_cm-1": 262, "symmetry": "Bg", "relative_intensity": null, "raman_active": true, "kinetic_energy": "F 88%"}, {"frequency_cm-1": 294, "symmetry": "Bu (⊥ b)", "relative_intensity": 4, "raman_active": false, "kinetic_energy": "F 67%, Mg 18%"}, {"frequency_cm-1": 295, "symmetry": "Ag", "relative_intensity": null, "raman_active": true, "kinetic_energy": "F 86%"}, {"frequency_cm-1": 297, "symmetry": "Au (∥ b)", "relative_intensity": 0, "raman_active": false, "kinetic_energy": "F 78%"}, {"frequency_cm-1": 307, "symmetry": "Bg", "relative_intensity": null, "raman_active": true, "kinetic_energy": "F 61%, Ni 23%, Mg 17%"}, {"frequency_cm-1": 312, "symmetry": "Ag", "relative_intensity": null, "raman_active": true, "kinetic_energy": "F 66%, Mg 20%"}, {"frequency_cm-1": 314, "symmetry": "Bg", "relative_intensity": null, "raman_active": true, "kinetic_energy": "F 84%", "motion": "stretches Ni–F"}, {"frequency_cm-1": 319, "symmetry": "Bu (⊥ b)", "relative_intensity": 3, "raman_active": false, "kinetic_energy": "F 55%, Ni 27%"}, {"frequency_cm-1": 327, "symmetry": "Ag", "relative_intensity": null, "raman_active": true, "kinetic_energy": "F 99%"}, {"frequency_cm-1": 327, "symmetry": "Au (∥ b)", "relative_intensity": 8, "raman_active": false, "kinetic_energy": "F 71%, Mg 18%"}, {"frequency_cm-1": 352, "symmetry": "Bu (⊥ b)", "relative_intensity": 3, "raman_active": false, "kinetic_energy": "F 80%, Mg 16%"}, {"frequency_cm-1": 361, "symmetry": "Bg", "relative_intensity": null, "raman_active": true, "kinetic_energy": "F 67%, Mg 27%", "motion": "stretches Ni–F and Mg–F"}, {"frequency_cm-1": 371, "symmetry": "Au (∥ b)", "relative_intensity": 1, "raman_active": false, "kinetic_energy": "F 61%, Mg 29%"}, {"frequency_cm-1": 380, "symmetry": "Ag", "relative_intensity": null, "raman_active": true, "kinetic_energy": "F 87%", "motion": "stretches Ni–F"}, {"frequency_cm-1": 384, "symmetry": "Bu (⊥ b)", "relative_intensity": 73, "raman_active": false, "kinetic_energy": "F 74%, Mg 22%", "motion": "stretches Mg–F"}, {"frequency_cm-1": 386, "symmetry": "Au (∥ b)", "relative_intensity": 59, "raman_active": false, "kinetic_energy": "F 76%", "motion": "stretches Ni–F and Mg–F"}, {"frequency_cm-1": 392, "symmetry": "Ag", "relative_intensity": null, "raman_active": true, "kinetic_energy": "Mg 53%, F 47%", "motion": "stretches Mg–F"}, {"frequency_cm-1": 414, "symmetry": "Bu (⊥ b)", "relative_intensity": 100, "raman_active": false, "kinetic_energy": "F 68%, Ni 25%", "motion": "stretches Ni–F"}, {"frequency_cm-1": 415, "symmetry": "Au (∥ b)", "relative_intensity": 59, "raman_active": false, "kinetic_energy": "F 84%", "motion": "stretches Mg–F and Ni–F"}, {"frequency_cm-1": 416, "symmetry": "Bg", "relative_intensity": null, "raman_active": true, "kinetic_energy": "F 79%, Ni 16%", "motion": "stretches Ni–F"}, {"frequency_cm-1": 430, "symmetry": "Ag", "relative_intensity": null, "raman_active": true, "kinetic_energy": "F 81%, Ni 19%", "motion": "stretches Ni–F"}, {"frequency_cm-1": 436, "symmetry": "Bu (⊥ b)", "relative_intensity": 71, "raman_active": false, "kinetic_energy": "F 81%", "motion": "stretches Ni–F"}, {"frequency_cm-1": 453, "symmetry": "Ag", "relative_intensity": null, "raman_active": true, "kinetic_energy": "F 99%"}, {"frequency_cm-1": 456, "symmetry": "Au (∥ b)", "relative_intensity": 0, "raman_active": false, "kinetic_energy": "F 82%", "motion": "stretches Ni–F and Mg–F"}, {"frequency_cm-1": 466, "symmetry": "Bg", "relative_intensity": null, "raman_active": true, "kinetic_energy": "F 61%, Mg 26%", "motion": "stretches Mg–F and Ni–F"}, {"frequency_cm-1": 474, "symmetry": "Au (∥ b)", "relative_intensity": 0, "raman_active": false, "kinetic_energy": "F 92%"}, {"frequency_cm-1": 504, "symmetry": "Bu (⊥ b)", "relative_intensity": 30, "raman_active": false, "kinetic_energy": "Mg 55%, F 44%", "motion": "stretches Mg–F"}, {"frequency_cm-1": 520, "symmetry": "Bg", "relative_intensity": null, "raman_active": true, "kinetic_energy": "Mg 52%, F 43%", "motion": "stretches Mg–F"}]}, "structure": {"cell": {"a": 5.15, "b": 9.064, "c": 9.491, "beta": 92.06}, "sites": [["Ag", "4a", 0, 0, 0], ["Mg", "4e", 0, 0.3154, 0.25], ["Ni", "4e", 0, 0.6491, 0.25], ["F", "8f", 0.1566, 0.4826, 0.3625], ["F", "8f", 0.1797, 0.1557, 0.366], ["F", "8f", 0.1903, 0.1999, 0.8585]], "relaxed_in": "r²SCAN+U (U = 2.4 eV on Ni)", "starting_structure": "a calculated one from the Alexandria database"}, "ground_state": {"method": "r²SCAN+U", "program": "dft", "energy_above_hull_meV_per_atom": 45, "magnetic_order": "ferrimagnetic", "kind_of_order_is_decided_in_this_method": false}, "notes_on_the_results": {"notes": ["HSE06 gave no electronic permittivity. One of its runs stopped before its end. So PBEsol stood in for HSE06, with a U of 5 eV on Ag and 6.2 eV on Ni. In our tests PBEsol+U's value was 8 to 34% above HSE06's in seven magnets, and 81% in one with a narrow gap, so it doesn't compare well with another crystal's in HSE06.", "The Born charges, as means over directions and each element's atoms, are 2.26 for Ag, 2.17 for Mg, 2.14 for Ni and −1.10 for F. A line's dipole needn't follow from the mean Born charges, since their principal values run from 1.69 to 2.72 for Ag and from −1.84 to −0.58 for F.", "The remaining notes are on the crystal's structure and ground state.", "The crystal's relaxation began in space group P-31c with 18 atoms in the primitive cell, and didn't keep that symmetry.", "The magnetic order is undecided, since the lowest states are too close to rank with confidence.", "The gap depends on the order: in r²SCAN+U and on the same k-points, another state, with opposed spins and no net moment, has a gap that is 0.16 eV wider.", "The crystal has moments on Ag, which has no U, and in our tests on such compounds the gap in r²SCAN+U was typically a third of HSE06's."]}, "run_times": {"this_property": ["r²SCAN+U finite-difference Γ-point phonons with their ground state (18 atoms, 160 k-points, spin-polarised): 20 min on 16 vCPUs (Intel Xeon).", "r²SCAN+U single point with Berry-phase polarisation, 28 runs (18 atoms, 196 k-points, spin-polarised): 18 s to 2.1 min each on 16 vCPUs, summing to 31 min.", "HSE06 single point (18 atoms, 40 k-points, spin-polarised): 75 s on 16 vCPUs (AMD EPYC).", "HSE06 DFPT permittivity and Born charges with their ground state, unfinished (18 atoms, 40 k-points, spin-polarised): 10 h on 32 vCPUs (Intel Xeon).", "PBEsol+U single point, 2 runs (36 atoms, 24 k-points, spin-polarised): 30 to 38 s each on 4 vCPUs (AMD EPYC).", "PBEsol+U single point, 2 runs (spin-polarised): 14 s (18 atoms, 160 k-points) and 38 s (36 atoms, 90 k-points) on 16 vCPUs (Intel Xeon).", "PBEsol+U search for the lowest filling of the orbitals (36 atoms, 6 k-points, spin-polarised, light settings): 34 s on 4 vCPUs (AMD EPYC).", "PBEsol+U single point with band energies, 3 runs (18 atoms, 160 k-points, spin-polarised): from 16 s (bands at 51 k-points) to 33 s (bands at 81 k-points) on 16 vCPUs (Intel Xeon), summing to 69 s.", "PBEsol+U DFPT permittivity and Born charges with their ground state (18 atoms, 96 k-points, further k-points of its own for the field's response, spin-polarised): 2.6 min on 16 vCPUs (Intel Xeon).", "Together these used 335 vCPU-hours."]}}